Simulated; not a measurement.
{"formula": "Ba3Ir", "space_group": "P6_3/mcm", "property": "relaxed structure and formation energy", "method": {"name": "r²SCAN+rVV10", "program": "our DFT code", "known_error": "On crystals of molecules or chains in our tests, it missed measured formation enthalpies by 0.07 eV per atom and volumes by 3% on average. Its competing phases and elements may have used any of our builds. Put on one zero, their energies agreed within 0.13 meV per atom in nine of ten, but about one magnetic run in fifty ended in another state."}, "notes": ["A learned potential took the relaxation's first steps, and DFT finished it. No distortion of lower symmetry was looked for, except any that an order of spins or orbitals brings, so the crystal may be unstable against one.", "The values with spin–orbit coupling rest on a further run, with no atom moved and the spins started along c. All the others leave it out. In our tests on six compounds, our DFT code and VASP differed by 0.01 eV per atom on average in the coupling's effect on the formation energy.", "The hull is built from a list of measured and predicted phases of these elements, in the same method. Most of those were relaxed by a learned potential and then loosely by DFT, which in a few left the potential's cell as it was.", "In our tests the cohesive energies of 22 transition metals missed by 0.4 eV per atom on average, and a compound carries its elements' errors in proportion.", "The states at the Fermi level are averaged over about 0.1 eV.", "The formation energy is relative to bcc Ba and fcc Ir."], "caution": "Some of these results are doubtful; see the notes after them.", "values": {"formation_energy_eV_per_atom": -0.152, "energy_above_hull_meV_per_atom": 48, "cohesive_energy_eV_per_atom": 3.72, "band_gap_eV": 0.0, "states_at_fermi_level_per_eV_per_atom": 0.69, "unenhanced_sommerfeld_coefficient_mJ_per_K2_per_mol_of_atoms": 1.63, "density_g_per_cm3": 5.13, "volume_Å3_per_atom": 48.9, "magnetic_order": "ferromagnetic", "kind_of_order_is_decided_in_this_method": false, "net_moment_μB_per_formula_unit": 0.26, "formation_energy_with_spin_orbit_eV_per_atom": -0.114, "band_gap_with_spin_orbit_eV": 0.0, "dimensions_of_bonding": 1, "is_polar": false, "nearest_neighbours_Å": {"Ba–Ir": 3.02}, "neighbours": {"Ba": "2 Ir at 3.02 Å (77° apart)", "Ir": "6 Ba at 3.02 Å [octahedron, angles 85 to 95°]"}, "shortest_distances_of_other_pairs_Å": {"Ir–Ir": 3.78}, "lowest_mixture_of_other_formulas": [{"formula": "Ba6Ir", "space_group": "Pnma", "share_of_atoms": 0.669, "formation_energy_eV_per_atom": -0.159, "structure_is_from": "Alexandria"}, {"formula": "Ba8Ir7", "space_group": "P-6m2", "share_of_atoms": 0.331, "formation_energy_eV_per_atom": -0.282, "structure_is_from": "our own calculations"}], "energy_above_that_mixture_meV_per_atom": 48}, "structure": {"cell": {"a": 7.732, "c": 7.557}, "sites": [["Ba", "6g", 0.3048, 0, 0.25], ["Ir", "2b", 0, 0, 0]], "relaxed_in": "r²SCAN+rVV10", "before_relaxation": {"source": "a calculated one from the Alexandria database", "space_group": "P6_3/mcm", "cell": {"a": 7.825, "c": 7.677}, "sites": [["Ba", "6g", 0.3068, 0, 0.25], ["Ir", "2b", 0, 0, 0]]}}, "notes_on_the_results": {"notes": ["The strongest bonds, judged by their lengths, form chains, and the shortest contact between those is Ba–Ba at 4.67 Å.", "Learned potentials relaxed some other structures of this formula and put them higher, and DFT didn't calculate them. The nearest are in space groups P6_3cm and P6_3/mmc, and are estimated to lie about 115 and 115 meV per atom higher.", "The relaxed crystal is itself among the listed phases, one from Alexandria.", "The magnetic order is undecided, since no order with opposed spins was tried. DFT often gives a metal weak moments that the real one lacks, so this one's may not be real.", "Its states at the Fermi level have no value with spin–orbit coupling, since the ground state and the further runs with it and without it don't all have the same net moment, which may or may not be the coupling's doing.", "The moments vanish in a run with spin–orbit coupling, so the magnetic order that is given may exist only without it."]}, "run_times": {"relaxation_and_ground_state": ["The learned potential PET-MAD, first guess at the structure, which DFT may not use (8 atoms): 18 s on 4 vCPUs (AMD EPYC).", "Our DFT code, r²SCAN+rVV10 single point, 4 runs (8 atoms): from 6 s (5×5×5 k-mesh, light settings) to 28 s (5×5×5 k-mesh, spin-polarised, light settings) on 4 vCPUs, summing to 71 s.", "Our DFT code, r²SCAN+rVV10 relaxation, 2 runs (8 atoms, spin-polarised): 2.5 min (5×5×5 k-mesh, 6 steps) and 2.9 min (7×7×7 k-mesh, 5 steps) on 4 vCPUs (Intel Xeon).", "Our DFT code, r²SCAN+rVV10 single point with band energies (8 atoms, 7×7×7 k-mesh, bands at 80 k-points, spin-polarised): 1.8 min on 4 vCPUs (AMD EPYC).", "Our DFT code, r²SCAN+rVV10 single point with density of states (8 atoms, 4×4×4 k-mesh, 8×8×8 k-mesh for the density of states, spin-polarised): 26 s on 4 vCPUs (AMD EPYC).", "Our DFT code, r²SCAN+rVV10+SOC single point with density of states (8 atoms, 4×4×4 k-mesh, 8×8×8 k-mesh for the density of states): 21 min on 4 vCPUs (Intel Xeon Platinum 8488C).", "Together these used 2.0 vCPU-hours."]}}